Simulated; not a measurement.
{"formula": "Ca2Ni4GeP3", "space_group": "P-4m2", "property": "optical response and colour of a metal", "method": {"name": "r²SCAN", "program": "dft", "known_error": "In our tests on 21 metals, its reflectance near 633 nm missed the measured one by 4 percentage points in the median, but by 19 to 28 in copper, TiN and AuAl₂, and in an earlier test by 38 in VN."}, "notes": ["The spectrum is that of independent particles, without local fields or spin–orbit coupling. The free electrons' damping isn't calculated, but taken as 0.1 eV. The transitions between bands are smeared by 0.1 eV, and their lifetimes, which would smooth peaks and dips, are left out.", "A reflectance is a flat surface's at normal incidence, and the colour is that of its mirror reflection in daylight. They and ε are means over polarisations. The film is free-standing and has that mean ε, and the sunlight is AM1.5G. The sphere is far smaller than the wavelength, and a value for a range is a mean over photon energy. The dip is the lowest clear local minimum from 390 to 750 nm, and its place is only rough.", "The lowest plasmon is taken as the first energy at which ε₁ rises through zero with an ε₂ under 2, or under 5 if that zero is sharp. The strongest peak of energy loss can lie far higher. Over 8 eV ε₁ often grazes zero, so the plasmon can be many eV wide, and another zero could have counted. Its energy hasn't been tested against measurement."], "structure": {"cell": {"a": 3.939, "c": 9.428}, "sites": [["Ca", "2g", 0, 0.5, 0.2451], ["Ni", "1a", 0, 0, 0], ["Ni", "1b", 0.5, 0.5, 0], ["Ni", "2g", 0, 0.5, 0.6309], ["Ge", "1c", 0.5, 0.5, 0.5], ["P", "1d", 0, 0, 0.5], ["P", "2g", 0, 0.5, 0.8721]], "relaxed_in": "r²SCAN", "starting_structure": "a calculated one from the Alexandria database"}, "values": {"unscreened_plasma_energy_of_free_electrons_eV": 4.64, "least_unscreened_plasma_energy_over_polarisations_eV": 4.0, "polarisation_of_plasmon_and_onset": "across c", "lowest_plasmon_eV": 17.59, "interband_onset_eV": null, "reflectance_percent": {"450 nm": 35, "550 nm": 48, "633 nm": 55, "650 nm": 56}, "permittivity_at_633_nm": {"ε1": -4.1, "ε2": 11}, "dip_in_reflectance": {"wavelength_nm": 400, "reflectance_percent": 28}, "interband_ε2": {"0.5 eV": 53, "0.75 eV": 30, "1 eV": 24, "1.25 eV": 21, "1.5 eV": 13, "2 eV": 10, "3 eV": 5.9, "5 eV": 8.8}, "plasmonic_quality_−ε1/ε2_at_633_nm": 0.38, "colour_CIELAB": {"L*": 75, "a*": 3, "b*": 15, "C*": 16}, "sunlight_absorbed_by_an_opaque_piece_percent": 42, "daylight_through_a_10_nm_film_percent": 43, "width_of_hyperbolic_range_eV": 0.0, "absorption_of_a_small_sphere_in_water_um2_per_um3": {"400 to 700 nm": 27, "700 to 1350 nm": 7.4}, "mean_interband_ε2_from_800_to_2500_nm": 26}, "ground_state": {"method": "r²SCAN", "program": "dft", "energy_above_hull_meV_per_atom": 38, "magnetic_order": "none"}, "notes_on_the_results": {"notes": ["The free electrons' plasma energy is 4.64 eV (4.9 across c and 4.0 along c). The plasmon is given for light polarised across c, where the crystal conducts best. That polarisation's ε₁ first rises through zero at 2.61 eV, but with an ε₂ of 8.1 that is too damped to count as a plasmon. The lowest zero that is sharp, or has little loss, is the plasmon at 17.59 eV.", "Up to 8 eV, the mean ε₂ of the transitions between bands has local peaks of 8.9 at 4.9 eV and 8.1 at 7.5 eV. For light polarised across c, the ε₂ of the transitions between bands is already over 1 at 0.3 eV, the lowest energy that is looked at, so no onset is given. A clear window, in which it stays under 1 just above the plasmon, is looked for only where the plasmon lies under 5 eV.", "At 633 nm, depending on the polarisation, it reflects 52% across c and 60% along c, a contrast of 8 points.", "Between 0.5 and 5 eV, a small sphere of it in water absorbs with its most prominent peak at 2.88 eV, where its cross-section for each volume is 33 μm² per μm³ and ε is 1.1 + 5.1i for the polarisation that absorbs most. By 5 eV that cross-section has risen further, to 46. The sphere's plasmon needs ε₁ near −3.5 and a small ε₂.", "From 6.46 eV to 6.62 eV, ε₁ is negative for one polarisation and positive for another, and that is the widest of several such stretches. But to count as hyperbolic it has to be larger in size than ε₂ in both, and no such range is 0.05 eV wide. Within that stretch it comes nearest at 6.52 eV, where ε is −0.11 + 6.3i across c and 1.2 + 4.4i along c."]}, "run_times": {"this_property": ["r²SCAN single point with independent-particle optics (10 atoms, 384 k-points, 192-point k-mesh for the optics, 139 bands, k·p interpolation between the k-points): 3.0 min on 4 vCPUs (Intel Xeon)."]}}